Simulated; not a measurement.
{"formula": "LaY2Co2", "space_group": "C2/c", "property": "magnetic moments under pressure", "method": {"name": "r²SCAN, from cells of slightly less and more volume with the shape and atoms relaxed, at 0 K", "program": "dft", "known_error": "In our tests of r²SCAN on three strongly magnetic metals, the net moment's fall with pressure was within 12% of the measured one in two of them, but three times too small in YFe₂, and in 29 crystals whose d ln m/d ln V was 1 or more, another meta-GGA found no magnetic order in half, and typically differed by a factor of two in the rest."}, "notes": ["The remaining notes are on the crystal's structure and ground state.", "r²SCAN puts the magnetic metals Cr, Fe and Co too low in energy beside many of their compounds, so one that has been made can seem unstable, most of all where that element is among its competing phases.", "r²SCAN can give a metal moments that are too large, or that the real one lacks, and can choose the wrong order."], "structure": {"cell": {"a": 11.236, "b": 5.883, "c": 7.33, "beta": 100.43}, "sites": [["La", "4e", 0, 0.0864, 0.25], ["Y", "8f", 0.1625, 0.3889, 0.6529], ["Co", "8f", 0.1706, 0.1461, 0.0184]], "relaxed_in": "r²SCAN", "starting_structure": "a calculated one from the Alexandria database"}, "values": {"log_moment_slope_with_log_volume": 2.74, "hydrostatic_bulk_modulus_GPa": 37.8}, "ground_state": {"method": "r²SCAN", "program": "dft", "energy_above_hull_meV_per_atom": 113, "magnetic_order": "antiferromagnetic"}, "notes_on_the_results": {"notes": ["With 2% less and more volume (steps of 0.02 in ln V), and the shape and atoms relaxed, in the same magnetic order, the pressure changes by +0.80 and −0.71 GPa, which is a bulk modulus of 37.8 GPa. Each 1% of volume changes a by 0.68%, b by 0.07% and c by 0.22%, and the angles too.", "The integral of the spin density's size, which is 0.66 μB per atom, changes by −5.53% when squeezed and by +5.42% when stretched, so d ln m/d ln V is 2.74."]}, "run_times": {"this_property": ["r²SCAN relaxation in a fixed cell, 9 runs (10 atoms, 480 k-points, spin-polarised): from 3.1 min (3 steps) to 12 min (4 steps) on 16 vCPUs (Intel Xeon), summing to 46 min."]}}